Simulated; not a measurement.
{"formula": "C7H19Cl2N3OPtS", "space_group": "Cc", "property": "refractive index and optical absorption", "method": {"name": "r²SCAN+rVV10 by independent particles, moved to HSE06's gap, without excitons, local fields, phonons or spin–orbit coupling", "program": "dft", "known_error": "In our tests on three crystals of molecules or rare-gas atoms the refractive index was 6 to 9% too high, partly because their relaxed cells are denser than the measured ones."}, "notes": ["If p, d or f levels of Pt form a band edge, spin–orbit coupling mixes them, which can brighten a weak or forbidden transition, though not one that parity forbids, and can shrink the spread between polarisations.", "If this gap lies between the filled and the empty d levels of Pt, excitations within that shell can absorb light far below it.", "The onsets rest on HSE06's gap, which is too narrow in such crystals, and leave out excitons, which lower a real edge and so take back much of that error, or reverse it. In our two tests, that gap lay 0.3 and 0.4 eV above the measured edge of absorption.", "Coordinates of k are in the reciprocal axes of the conventional cell.", "The remaining notes are on the crystal's structure and ground state.", "In a crystal of molecules, the gap in r²SCAN+rVV10 was typically 35 to 45% narrower than by G₀W₀ in our tests."], "values": {"refractive_index_at_long_wavelengths": 1.69, "electronic_permittivity": 2.86, "refractive_index_at_589_nm": 1.72, "refractive_index_at_589_nm_by_polarisation": {"along b": 1.68, "at 16° from a": 1.7, "at 45° from c": 1.78}, "birefringence_at_long_wavelengths": 0.095, "birefringence_at_589_nm": 0.108, "abbe_number": 32, "onset_of_direct_absorption_at_1_per_μm_eV": 4.31, "onset_above_band_gap_eV": 0.03, "onset_of_direct_absorption_at_10_per_μm_eV": 5.18, "direct_absorption_at_589_nm_per_μm": 0, "efficiency_of_an_ideal_solar_cell_0.5_μm_thick_by_direct_absorption_percent": 0.0}, "structure": {"cell": {"a": 10.018, "b": 19.071, "c": 8.599, "beta": 119.2}, "sites": [["N", "4a", 0, 0.0243, 0], ["N", "4a", 0.0518, 0.1429, 0.0565], ["N", "4a", 0.234, 0.0605, 0.2338], ["H", "4a", 0.0313, 0.284, 0.5786], ["H", "4a", 0.0194, 0.2346, 0.1641], ["H", "4a", 0.0362, 0.0832, 0.5687], ["H", "4a", 0.0405, 0.4315, 0.4068], ["H", "4a", 0.0507, 0.4901, 0.5762], ["H", "4a", 0.1627, 0.4111, 0.6409], ["H", "4a", 0.1595, 0.1759, 0.322], ["H", "4a", 0.1718, 0.0436, 0.5189], ["H", "4a", 0.2011, 0.2285, 0.1802], ["H", "4a", 0.2448, 0.0106, 0.2802], ["H", "4a", 0.2808, 0.4592, 0.2764], ["H", "4a", 0.2872, 0.486, 0.9474], ["H", "4a", 0.3103, 0.4217, 0.4781], ["H", "4a", 0.3275, 0.2257, 0.9669], ["H", "4a", 0.3397, 0.3234, 0.341], ["H", "4a", 0.4175, 0.1893, 0.8481], ["H", "4a", 0.4558, 0.3747, 0.2825], ["H", "4a", 0.4845, 0.4379, 0.8452], ["H", "4a", 0.5069, 0.2866, 0.3522], ["Pt", "4a", 0.4339, 0.1105, 0.3128], ["C", "4a", 0.0518, 0.045, 0.4839], ["C", "4a", 0.0571, 0.4357, 0.5417], ["C", "4a", 0.0987, 0.0757, 0.0982], ["C", "4a", 0.1122, 0.1983, 0.189], ["C", "4a", 0.3357, 0.4671, 0.4206], ["C", "4a", 0.4227, 0.1945, 0.9773], ["C", "4a", 0.4574, 0.3345, 0.3729], ["O", "4a", 0.259, 0.0791, 0.9007], ["S", "4a", 0.4024, 0.1086, 0.0441], ["Cl", "4a", 0.1774, 0.3408, 0.9216], ["Cl", "4a", 0.4616, 0.1147, 0.5999]], "relaxed_in": "r²SCAN+rVV10", "starting_structure": "a measured one from the Crystallography Open Database"}, "ground_state": {"method": "r²SCAN+rVV10", "program": "dft", "energy_above_hull_meV_per_atom": 209, "magnetic_order": "none"}, "notes_on_the_results": {"notes": ["Every transition is moved up by 1.13 eV, which makes the least direct gap 4.31 eV, as in HSE06. The band gap in HSE06 is 4.28 eV, and without phonons nothing is absorbed between the two.", "The transition across r²SCAN+rVV10's least direct gap, at a point near k = (0.22, 0.05, −0.46), is weak: its Kane energy 2|p|²/m is 0.14 eV, as a mean over polarisations. That is summed over the 2 transitions within about 0.03 eV of the lowest. The first transition at that point whose mean Kane energy is 1 eV or more lies 1.81 eV higher.", "Some polarisation reaches 1 per μm at 4.31 eV, and at 4.67 eV all of them do, a spread of 0.36 eV. The first polarisation lies at 49° from a and the last at 9° from c, 62° apart. In between, the strongest absorption falls back to 1.7 per μm, at 4.60 eV.", "Up to 11 eV, the mean ε₂, smoothed by 0.1 eV, has 5 peaks, of which the lowest in energy and the most prominent are 0.52 at 4.4 eV, 1.6 at 5.7 eV, 3.2 at 6.7 eV and 2.1 at 7.7 eV."]}, "run_times": {"this_property": ["HSE06 single point with band energies (68 atoms, 12 k-points, bands at 5 k-points): 1.8 min on 32 vCPUs (Intel Xeon).", "r²SCAN+rVV10 single point with independent-particle optics (68 atoms, 36 k-points, 286 bands, k·p interpolation between the k-points): 2.0 min on 16 vCPUs (Intel Xeon).", "r²SCAN+rVV10 single point with independent-particle optics (68 atoms, 36 k-points, 1 k-point for the optics, 107 empty bands): 87 s on 16 vCPUs (Intel Xeon).", "Together these used 1.9 vCPU-hours."]}}